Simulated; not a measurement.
{"formula": "AgTaO3", "space_group": "P4/mbm", "property": "Bader charges", "method": {"name": "r²SCAN, with Bader's analysis of the density", "program": "our DFT code", "known_error": "In our tests on over 100 crystals, our DFT code's and VASP's mean charges of an element differed by 0.01 e in the median, and by about 0.3 e at most, in perchlorates, where our DFT code's match a calculation with all the electrons."}, "notes": ["A Bader charge is not an oxidation state: in a salt it's usually smaller, and in an alloy it also counts how the atoms share the space.", "Our own script averages the atoms' charges, and gives any maximum of the density on a bond between two like atoms of a non-metal or metalloid to those atoms.", "The values leave out spin–orbit coupling.", "The remaining notes are on the crystal's structure and ground state.", "r²SCAN puts Cu's and Ag's filled d levels too high, so such a compound's gap is typically 0.8 to 1.5 eV too narrow, and can close."], "values": {"mean_charges_e": {"Ag": 0.72, "Ta": 3.06, "O": -1.26}, "mean_basin_volumes_Å3": {"Ag": 16.6, "Ta": 8.8, "O": 11.8}}, "structure": {"cell": {"a": 5.537, "c": 3.963}, "sites": [["Ag", "2c", 0, 0.5, 0.5], ["Ta", "2a", 0, 0, 0], ["O", "2b", 0, 0, 0.5], ["O", "4g", 0.2044, 0.7044, 0]], "relaxed_in": "r²SCAN", "starting_structure": "a calculated one from the Open Quantum Materials Database"}, "ground_state": {"method": "r²SCAN", "program": "our DFT code", "energy_above_hull_meV_per_atom": 2, "magnetic_order": "none"}, "run_times": {"this_property": ["Our DFT code, r²SCAN single point with Bader charges (10 atoms, 300 k-points): 15 s on 4 vCPUs (AMD EPYC)."]}}